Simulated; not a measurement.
{"formula": "Rb2NpTa3O12", "space_group": "R-3m", "property": "Bader charges", "method": {"name": "r²SCAN, with Bader's analysis of the density", "program": "our DFT code", "known_error": "In our tests on over 100 crystals, our DFT code's and VASP's mean charges of an element differed by 0.01 e in the median, and by about 0.3 e at most, in perchlorates, where our DFT code's match a calculation with all the electrons."}, "notes": ["Sites are numbered by element in the order of the structure's list, and are given only where an element's atoms differ by 0.05 e or more.", "A Bader charge is not an oxidation state: in a salt it's usually smaller, and in an alloy it also counts how the atoms share the space.", "Our own script averages the atoms' charges, and gives any maximum of the density on a bond between two like atoms of a non-metal or metalloid to those atoms.", "The values leave out spin–orbit coupling.", "The remaining notes are on the crystal's structure and ground state.", "Where empty 5f levels set the gap, that in r²SCAN can be far narrower than a hybrid functional's, and we haven't tested it against measurement.", "With spin–orbit coupling a gap in r²SCAN is usually too narrow, so it needn't be nearer the real one than the gap without."], "structure": {"cell": {"a": 7.39, "c": 18.759}, "sites": [["Rb", "6c", 0, 0, 0.3941], ["Np", "3a", 0, 0, 0], ["Ta", "9d", 0.5, 0, 0.5], ["O", "18h", 0.1255, 0.8745, 0.185], ["O", "18h", 0.1276, 0.8724, 0.9379]], "relaxed_in": "r²SCAN", "starting_structure": "a calculated one from the Alexandria database"}, "values": {"mean_charges_e": {"Rb": 0.92, "Np": 2.99, "Ta": 3.06, "O": -1.17}, "charges_of_unlike_sites_e": {"O1": -1.26, "O2": -1.08}, "mean_basin_volumes_Å3": {"Rb": 30.2, "Np": 13.2, "Ta": 9.0, "O": 15.9}}, "ground_state": {"method": "r²SCAN", "program": "our DFT code", "energy_above_hull_meV_per_atom": 33, "magnetic_order": "none"}, "run_times": {"this_property": ["Our DFT code, r²SCAN single point with Bader charges (18 atoms, 5×5×5 k-mesh): 42 s on 4 vCPUs (Intel Xeon)."]}}